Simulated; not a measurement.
{"formula": "VS2", "space_group": "R-3m", "property": "band gap", "method": {"name": "HSE06, without phonons or spin–orbit coupling", "program": "dft", "known_error": "In our tests HSE06 left no gap in two magnets that are measured to have one of about 1 eV or more."}, "notes": ["The calculation keeps the crystal's symmetry, so it could miss a gap that needs orbitals or charges to order, or atoms to pair.", "The remaining notes are on the crystal's structure and ground state.", "r²SCAN+rVV10 can give a metal moments that are too large, or that the real one lacks, and can choose the wrong order."], "caution": "Some of these results are doubtful; see the notes after them.", "structure": {"cell": {"a": 3.252, "c": 35.063}, "sites": [["V", "6c", 0, 0, 0.082], ["S", "6c", 0, 0, 0.2107], ["S", "6c", 0, 0, 0.3748]], "relaxed_in": "r²SCAN+rVV10", "starting_structure": "a calculated one from the Open Quantum Materials Database"}, "values": {"band_gap_eV": 0.0}, "ground_state": {"method": "r²SCAN+rVV10", "program": "dft", "energy_above_hull_meV_per_atom": 31, "band_gap_eV": 0.0, "magnetic_order": "ferromagnetic", "kind_of_order_is_decided_in_this_method": false}, "notes_on_the_results": {"notes": ["It isn't counted as a half-metal in HSE06: the minority spin has a gap of 0.31 eV, but the Fermi level lies at or beyond its lower edge.", "HSE06's state is the lower of two that were found with the d or f orbitals filled differently, by 2 meV per atom.", "The remaining notes are on the crystal's structure and ground state.", "Another structure of this formula, one from the Materials Project in space group P6_3/mmc, lies 17 meV per atom below the crystal.", "The magnetic order is undecided, since the lowest states are too close to rank with confidence.", "The V ions lie on a symmetry axis and, by a rough count from the net moment, may have their d level partly filled, and no run started from a Jahn–Teller distortion that alternates from ion to ion. So r²SCAN+rVV10 could have missed a gap that needs such a distortion, or an order of the orbitals or charges.", "The ground state's bands, in r²SCAN+rVV10, touch or overlap only slightly, and that functional can close a real gap."]}, "run_times": {"this_property": ["HSE06 single point with band energies, 2 runs (6 atoms, 128 k-points, bands at 5 k-points, spin-polarised): 29 to 30 s each on 16 vCPUs (AMD EPYC).", "PBEsol+U single point (6 atoms, 25 k-points, spin-polarised): 3 s on 4 vCPUs (AMD EPYC).", "PBEsol+U search for the lowest filling of the orbitals (6 atoms, 25 k-points, spin-polarised, light settings): 1.9 min on 4 vCPUs (Intel Xeon).", "PBEsol+U single point, 5 runs (6 atoms, 25 k-points, spin-polarised): 6 to 24 s each on 4 vCPUs, summing to 51 s.", "Together these used 27 vCPU-minutes."]}}